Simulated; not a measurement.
{"formula": "Sc6InAl5", "space_group": "Immm", "property": "electric field gradients and quadrupole couplings", "method": {"name": "r²SCAN", "program": "dft", "known_error": "In our tests on 74 crystals, 83 quadrupole couplings of various elements lay typically 10% from the measured ones, and within 25% four times in five, though small ones can be far off."}, "notes": ["The gradients are for atoms at rest. Vzz is the tensor's principal value of largest size. A coupling is the size of eQVzz/h, for the isotope's tabulated quadrupole moment Q (Stone, IAEA, INDC(NDS)-0833, 2021). A site's number counts its element's sites in the structure's order.", "Spin–orbit coupling is left out, which can move the gradients at and beside In. In our tests it moved some heavy elements' by next to nothing, and Bi's in Bi₂Se₃ by over half."], "caution": "Some of these results are doubtful; see the notes after them.", "structure": {"cell": {"a": 4.803, "b": 6.821, "c": 14.417}, "sites": [["Sc", "4g", 0, 0.2564, 0], ["Sc", "8l", 0, 0.247, 0.331], ["In", "2b", 0, 0.5, 0.5], ["Al", "2c", 0.5, 0.5, 0], ["Al", "4i", 0, 0, 0.1654], ["Al", "4j", 0.5, 0, 0.3332]], "relaxed_in": "r²SCAN", "starting_structure": "a calculated one from the Alexandria database"}, "values": {"sites": {"Sc1": {"Vzz_1e21_V_per_m2": -0.15, "asymmetry": 0.03, "isotope": "45Sc", "quadrupole_coupling_size_MHz": 0.812, "highest_NQR_line_MHz": 0.174}, "Sc2": {"Vzz_1e21_V_per_m2": 0.15, "asymmetry": 0.02, "isotope": "45Sc", "quadrupole_coupling_size_MHz": 0.778, "highest_NQR_line_MHz": 0.167}, "In": {"Vzz_1e21_V_per_m2": null}, "Al1": {"Vzz_1e21_V_per_m2": 0.23, "asymmetry": 0.53, "Vzz_axis": "along c", "isotope": "27Al", "quadrupole_coupling_size_MHz": 0.798, "highest_NQR_line_MHz": 0.228}, "Al2": {"Vzz_1e21_V_per_m2": -0.09, "asymmetry": 0.81, "Vzz_axis": "along c", "isotope": "27Al", "quadrupole_coupling_size_MHz": 0.317, "highest_NQR_line_MHz": 0.086}, "Al3": {"Vzz_1e21_V_per_m2": -0.02}}}, "ground_state": {"method": "r²SCAN", "program": "dft", "energy_above_hull_meV_per_atom": 27, "magnetic_order": "none"}, "notes_on_the_results": {"notes": ["In 10²¹ V/m², Vzz comes out as +0.2 (asymmetry 0.87) at In. That isn't given as a value, since it changes much with the k-points.", "At Al1, a coarser mesh of k-points changes the gradient by 5%.", "At Al2, a coarser mesh of k-points changes the gradient by 11%.", "At Al3, a coarser mesh of k-points changes the gradient by 50%.", "By Löwdin's projections, Al1's p orbital along the axis of Vzz holds 0.83 electrons, and the two across it 0.83 each on average; Al2's p orbital along the axis of Vzz holds 0.83 electrons, and the two across it 0.83 each on average; Al3's p orbital along the axis of Vzz holds 0.84 electrons, and the two across it 0.83 each on average. These counts move charge from anions to cations, so they compare only between sites with like neighbours, and to about 0.03 electron. In our tests an imbalance of under 0.2 electron followed the gradient poorly.", "At Sc1 and Sc2, a coarser mesh of k-points may change the gradient by up to a quarter, or by 0.04 × 10²¹ V/m² where it is small.", "At Al3 the asymmetry comes out as 0.46, with Vzz along a, and 27Al's coupling and highest NQR line as 0.059 and 0.017 MHz. Only Vzz is given as a value, and it shows only that the gradient is near zero, since in a metal so small a one may be mostly the k-mesh's noise.", "Where the asymmetry is near 1, Vzz's sign and axis say little."]}, "run_times": {"this_property": ["r²SCAN single point with electric field gradients, 2 runs (12 atoms): 6 s (432 k-points) and 13 s (960 k-points) on 16 vCPUs (AMD EPYC).", "r²SCAN single point (12 atoms, 432 k-points): 11 s on 16 vCPUs (AMD EPYC).", "Together these used 8.0 vCPU-minutes."]}}